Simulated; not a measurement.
{"material": "amorphous Be₀.₅Si₀.₅O₁.₀₉N₀.₂₇ on monolayer MoS₂", "family": "amorphous insulators on monolayer channels", "design": {"channel": "MoS2", "host": "Be", "guest": "Si", "share": 0.5, "nitrogen": 0.2}, "what": "one periodic stack of amorphous Be₀.₅Si₀.₅O₁.₀₉N₀.₂₇ and monolayer MoS₂, with two interfaces", "formula": "Be31Mo12H8N18O70S24Si31", "method": "A stack is periodic, with one perfect trigonal prismatic sheet of 12 formula units between the two faces of a film of the insulator. The film was melted and quenched alone by the learned potential PET-MAD, with every mass set to 25 u, and four hydrogens on each face, which extra anions balance (two H₂O in an oxide). Restraints kept it within 21 Å, the anions apart, and each hydrogen on an anion near its face. That potential, with D3's dispersion, laid the sheet on the film and set the stack's height. Then r²SCAN+rVV10 relaxed its atoms for up to about eight steps at Γ, and r²SCAN at one other k-point lined up the sheet and the film's middle by the potentials at their atoms. The insulator's edges are medians over 6 cells of the glass alone, which PET-MAD quenched and r²SCAN relaxed. They are from PBE0 with 1/ε∞ of exact exchange, in one snapshot of PET-MAD's zero-point and 300 K vibrations. The sheet is cut from the 2H crystal, as r²SCAN+rVV10 relaxes that. Its edges are the free sheet's in HSE06, each moved as spin–orbit coupling moves r²SCAN's. The code is our DFT code, but for the crystal, the spin–orbit shifts and the glass's ε∞, which are VASP's.", "check_against_measurements": {"summary": "This method failed its check, against 20 barriers for holes by photoemission on MoS₂ and WS₂ of one or more layers. A change of insulator was 1.31 eV off (root mean square), where 0.5 was allowed and predicting no change gives 1.28. The values were 1.0 eV off, and the worst, one each of TiO₂ and ZnO, 2.5 eV. Three changes of channel on silica were 0.95 eV off, against 0.57. Six conduction edges by internal photoemission were from 0.4 eV too low to 1.4 eV too high. These figures are from before hydrogen was tethered to the anions in the melt. The channel's gap, which the barrier for electrons subtracts, is unchecked, as are the density, the permittivity and the bonds.", "properties": {}}, "caveats": ["The barriers rest on the dipoles of the film's faces, which the potential and the assumed amount of hydrogen set, and the standard errors leave that out. The potential feels no long-range field, and nothing keeps a film unpolarised. So a stack's barriers are for the film's middle, between faces whose own can differ by 2 eV. An insulator that is grown on a sheet may meet it quite differently, and its screening of the sheet's gap isn't included.", "A stack has a gap if r²SCAN gives it over 0.3 eV at its one k-point. The others are averaged in, and the mean is unsound if they are the majority.", "By our own rule, a cell is partly crystallised if its cations' strongest Bragg peak is over half a perfect crystal's. Glassy ones have 0.15 to 0.4 of it, and some lie between.", "The hybrid's gaps of these glasses can miss those of real films by about 2 eV either way. Silica's is 9.9 eV against a measured 8.9 (Afanas'ev and Stesmans, 2000).", "The quick quench leaves defects in some films, such as molecules of water, or silicon with under four anions."], "against_photoemission": "This very pair wasn't compared. In the check's SiO₂ on monolayer MoS₂, the insulator's conduction edge over the channel's valence edge is 1.41 eV above one group's measured value. In the check's SiO₂ on multilayer MoS₂, the insulator's conduction edge over the channel's valence edge is 0.97 eV above one group's measured value. Nitrogen moves the valence edge, and this design may miss by another amount.", "this_stack": {"electron_barrier_ev": 3.69, "hole_barrier_ev": 1.611, "r2scan_gap_at_one_k_point_ev": 0.894}, "mean_of_all_stacks": {"electron_barrier_ev": 2.766, "hole_barrier_ev": 2.542, "percent_with_a_gap": 87.5}, "partly_crystallised": false, "strongest_bragg_peak_of_the_cations": 0.168, "closest_pair_across_without_hydrogen": {"atoms": "S–O", "angstrom": 3.08}, "hydrogens_on_no_anion": 0, "oxygens_with_two_or_more_hydrogens": 0, "silicons_with_under_four_anions": 0, "quench_ps": 14.7, "structure_from_learned_potential": {"lattice_angstrom": [[11.0, 0.0, 0.0], [-5.5, 9.526, 0.0], [0.0, 0.0, 26.288]], "sites_fractional": [["Mo", 0.1492, 0.6649, 0.0554], ["S", 0.8168, 0.3328, 0.9959], ["S", 0.8159, 0.3306, 0.1143], ["Mo", 0.3173, 0.9987, 0.0552], ["S", 0.9814, 0.6642, 0.9968], ["S", 0.9826, 0.6643, 0.1149], ["Mo", 0.1495, 0.1651, 0.0556], ["S", 0.8155, 0.8306, 0.9967], ["S", 0.8163, 0.8326, 0.1148], ["Mo", 0.3165, 0.4986, 0.0559], ["S", 0.9835, 0.1652, 0.9961], ["S", 0.9829, 0.1657, 0.1141], ["Mo", 0.4821, 0.8312, 0.0546], ["S", 0.1499, 0.4984, 0.9963], ["S", 0.1486, 0.4981, 0.1146], ["Mo", 0.4844, 0.3318, 0.0561], ["S", 0.1496, 0.9984, 0.9967], ["S", 0.1509, 0.9993, 0.1143], ["Mo", 0.6497, 0.665, 0.056], ["S", 0.3182, 0.332, 0.9975], ["S", 0.3164, 0.3317, 0.115], ["Mo", 0.8161, 0.9984, 0.055], ["S", 0.4835, 0.6642, 0.9964], ["S", 0.4831, 0.6665, 0.1147], ["Mo", 0.6493, 0.1655, 0.0546], ["S", 0.3157, 0.8316, 0.9959], ["S", 0.3168, 0.8323, 0.1142], ["Mo", 0.8159, 0.4979, 0.0558], ["S", 0.483, 0.1662, 0.9961], ["S", 0.4836, 0.1645, 0.1144], ["Mo", 0.9824, 0.8311, 0.0559], ["S", 0.65, 0.4988, 0.9969], ["S", 0.6502, 0.4989, 0.1152], ["Mo", 0.9825, 0.3313, 0.0551], ["S", 0.6496, 0.9984, 0.9954], ["S", 0.6469, 0.9979, 0.1126], ["Be", 0.5279, 0.3643, 0.6779], ["O", 0.021, 0.3686, 0.3304], ["O", 0.4777, 0.0766, 0.8633], ["O", 0.5661, 0.6707, 0.2918], ["Si", 0.2629, 0.7902, 0.73], ["Si", 0.0331, 0.3075, 0.5321], ["N", 0.4586, 0.18, 0.6729], ["N", 0.8831, 0.192, 0.5603], ["O", 0.5351, 0.6908, 0.7502], ["O", 0.5757, 0.3295, 0.4022], ["O", 0.774, 0.1401, 0.3078], ["Be", 0.8666, 0.0843, 0.2734], ["O", 0.9662, 0.8533, 0.8892], ["Si", 0.1357, 0.4618, 0.373], ["O", 0.4791, 0.4975, 0.3633], ["O", 0.274, 0.7027, 0.5763], ["Si", 0.75, 0.4058, 0.4099], ["Si", 0.02, 0.7909, 0.2793], ["Be", 0.5051, 0.1842, 0.3777], ["Be", 0.2356, 0.4097, 0.5993], ["O", 0.1218, 0.0353, 0.6592], ["Si", 0.7339, 0.7531, 0.3086], ["N", 0.1486, 0.2731, 0.7035], ["O", 0.6841, 0.5575, 0.7667], ["Be", 0.6648, 0.8093, 0.5693], ["Si", 0.8114, 0.2925, 0.777], ["Be", 0.6269, 0.173, 0.859], ["O", 0.3868, 0.3727, 0.4599], ["O", 0.1016, 0.9205, 0.3195], ["Si", 0.8299, 0.9635, 0.6967], ["O", 0.37, 0.0847, 0.3442], ["O", 0.3526, 0.2216, 0.8478], ["O", 0.9771, 0.0561, 0.3918], ["O", 0.2014, 0.945, 0.8351], ["O", 0.1642, 0.3471, 0.4053], ["Si", 0.2352, 0.9811, 0.555], ["O", 0.6119, 0.1537, 0.5391], ["O", 0.1384, 0.2492, 0.507], ["Be", 0.2946, 0.5623, 0.5439], ["O", 0.8456, 0.8801, 0.5828], ["O", 0.1406, 0.4484, 0.5655], ["Be", 0.4631, 0.4311, 0.5143], ["Be", 0.5839, 0.6538, 0.3946], ["O", 0.6936, 0.1678, 0.6359], ["O", 0.4361, 0.878, 0.7455], ["O", 0.4225, 0.4676, 0.8105], ["O", 0.4896, 0.8833, 0.3281], ["Si", 0.419, 0.5265, 0.3112], ["O", 0.8005, 0.3047, 0.3842], ["O", 0.0313, 0.6595, 0.3022], ["N", 0.0834, 0.6733, 0.4957], ["O", 0.0187, 0.3866, 0.4829], ["N", 0.7046, 0.4111, 0.6791], ["Be", 0.4171, 0.2203, 0.614], ["Si", 0.1928, 0.2504, 0.274], ["O", 0.8525, 0.6466, 0.619], ["Si", 0.0452, 0.2129, 0.7557], ["N", 0.3764, 0.4768, 0.5541], ["O", 0.6688, 0.9495, 0.5872], ["N", 0.3117, 0.4167, 0.2701], ["Be", 0.2199, 0.2183, 0.5527], ["Be", 0.7374, 0.4366, 0.523], ["Be", 0.9997, 0.614, 0.7828], ["Si", 0.2458, 0.7456, 0.5176], ["Si", 0.8473, 0.3077, 0.3239], ["O", 0.9238, 0.0449, 0.7467], ["O", 0.2433, 0.3732, 0.8868], ["O", 0.9532, 0.706, 0.8104], ["Be", 0.6394, 0.0252, 0.343], ["Be", 0.7575, 0.4836, 0.733], ["Si", 0.8578, 0.5584, 0.3103], ["Si", 0.7498, 0.2241, 0.575], ["Si", 0.5151, 0.7721, 0.4725], ["O", 0.1115, 0.7178, 0.8896], ["O", 0.9121, 0.0803, 0.6502], ["O", 0.5514, 0.9401, 0.4758], ["Si", 0.6917, 0.6423, 0.4933], ["N", 0.7774, 0.0334, 0.2169], ["Si", 0.3031, 0.8008, 0.6262], ["Be", 0.306, 0.3999, 0.6927], ["Si", 0.0571, 0.8053, 0.8547], ["O", 0.3436, 0.6812, 0.4952], ["N", 0.6278, 0.7508, 0.5076], ["Be", 0.7821, 0.4881, 0.6233], ["Si", 0.2922, 0.3267, 0.8361], ["O", 0.2021, 0.1954, 0.3391], ["O", 0.8343, 0.8227, 0.6832], ["Si", 0.5219, 0.5437, 0.7616], ["Be", 0.6147, 0.9778, 0.6368], ["O", 0.8108, 0.9317, 0.306], ["Si", 0.8262, 0.9465, 0.3725], ["N", 0.7555, 0.7687, 0.3741], ["Be", 0.4029, 0.9583, 0.3615], ["O", 0.6683, 0.9328, 0.6948], ["O", 0.3057, 0.8224, 0.3909], ["N", 0.8357, 0.6946, 0.2831], ["O", 0.2102, 0.8818, 0.6106], ["N", 0.4937, 0.7257, 0.4115], ["Be", 0.1626, 0.9291, 0.6604], ["Si", 0.0873, 0.1583, 0.6547], ["Be", 0.3529, 0.0785, 0.7156], ["O", 0.3372, 0.4924, 0.6456], ["Be", 0.0996, 0.1953, 0.3794], ["Si", 0.7906, 0.7505, 0.6249], ["O", 0.2333, 0.9179, 0.7105], ["O", 0.2946, 0.5868, 0.3446], ["Si", 0.395, 0.7539, 0.3702], ["O", 0.5535, 0.0778, 0.3878], ["Be", 0.233, 0.3312, 0.459], ["O", 0.7873, 0.3924, 0.5761], ["N", 0.6309, 0.4949, 0.5266], ["N", 0.317, 0.15, 0.5655], ["Si", 0.4783, 0.5238, 0.6073], ["N", 0.8208, 0.4518, 0.4674], ["O", 0.8657, 0.4636, 0.7655], ["O", 0.3382, 0.9218, 0.5243], ["O", 0.7611, 0.2583, 0.836], ["O", 0.8186, 0.558, 0.375], ["Si", 0.3539, 0.0811, 0.8313], ["Be", 0.4993, 0.4255, 0.4159], ["O", 0.4565, 0.9177, 0.6373], ["O", 0.0942, 0.9104, 0.5236], ["Be", 0.5202, 0.0472, 0.7569], ["O", 0.1506, 0.24, 0.803], ["Si", 0.235, 0.0757, 0.3157], ["O", 0.8587, 0.7266, 0.47], ["N", 0.6705, 0.1811, 0.7399], ["O", 0.6329, 0.5767, 0.4339], ["N", 0.7936, 0.3982, 0.2905], ["Be", 0.5146, 0.0125, 0.52], ["Be", 0.8348, 0.0282, 0.5868], ["Be", 0.7975, 0.6725, 0.4111], ["O", 0.1527, 0.2433, 0.6023], ["O", 0.1571, 0.6834, 0.7703], ["N", 0.6158, 0.6806, 0.6152], ["O", 0.0288, 0.177, 0.2636], ["O", 0.4528, 0.426, 0.7168], ["Si", 0.9979, 0.5148, 0.4646], ["Si", 0.6352, 0.2316, 0.6821], ["Be", 0.6209, 0.0208, 0.4261], ["O", 0.7186, 0.9973, 0.3911], ["O", 0.0788, 0.5418, 0.4082], ["Be", 0.0047, 0.7711, 0.4973], ["O", 0.4077, 0.0938, 0.772], ["O", 0.4897, 0.3841, 0.6222], ["O", 0.0803, 0.8448, 0.2229], ["O", 0.2379, 0.7046, 0.6763], ["O", 0.9548, 0.2883, 0.7688], ["Be", 0.5439, 0.8218, 0.7285], ["O", 0.2515, 0.138, 0.2581], ["H", 0.1427, 0.9447, 0.2185], ["H", 0.6718, 0.9715, 0.2207], ["H", 0.809, 0.9824, 0.1926], ["H", 0.7923, 0.1199, 0.1975], ["H", 0.3043, 0.4027, 0.916], ["H", 0.1938, 0.7174, 0.8775], ["H", 0.0155, 0.917, 0.9167], ["H", 0.7574, 0.6243, 0.7902]]}, "structure_after_r2scan": {"lattice_angstrom": [[11.0, 0.0, 0.0], [-5.5, 9.526, 0.0], [0.0, 0.0, 26.288]], "sites_fractional": [["Mo", 0.1187, 0.6582, 0.0534], ["S", 0.7856, 0.3256, 0.9937], ["S", 0.786, 0.3244, 0.1127], ["Mo", 0.2867, 0.9916, 0.0536], ["S", 0.9514, 0.6581, 0.9944], ["S", 0.9524, 0.6577, 0.1133], ["Mo", 0.1197, 0.1587, 0.0537], ["S", 0.7856, 0.8241, 0.9944], ["S", 0.786, 0.8251, 0.1131], ["Mo", 0.2855, 0.4911, 0.0538], ["S", 0.9532, 0.1582, 0.9937], ["S", 0.9532, 0.1594, 0.1123], ["Mo", 0.4516, 0.8241, 0.0529], ["S", 0.1197, 0.4922, 0.9938], ["S", 0.1184, 0.4913, 0.1128], ["Mo", 0.4528, 0.3248, 0.0544], ["S", 0.1196, 0.9915, 0.9947], ["S", 0.12, 0.9922, 0.1129], ["Mo", 0.6188, 0.6579, 0.0539], ["S", 0.2872, 0.3245, 0.9951], ["S", 0.2854, 0.3248, 0.1137], ["Mo", 0.786, 0.9917, 0.0532], ["S", 0.4521, 0.6567, 0.994], ["S", 0.4519, 0.6583, 0.113], ["Mo", 0.619, 0.1585, 0.0531], ["S", 0.2854, 0.8248, 0.9939], ["S", 0.2859, 0.8243, 0.1128], ["Mo", 0.7858, 0.4918, 0.0538], ["S", 0.4524, 0.1592, 0.9943], ["S", 0.4532, 0.1576, 0.1133], ["Mo", 0.9524, 0.8243, 0.0539], ["S", 0.6186, 0.4911, 0.9945], ["S", 0.6197, 0.492, 0.1135], ["Mo", 0.9526, 0.3252, 0.053], ["S", 0.6192, 0.9915, 0.9935], ["S", 0.6174, 0.9908, 0.1118], ["Be", 0.5369, 0.3668, 0.679], ["O", 0.0298, 0.3649, 0.3301], ["O", 0.4838, 0.0841, 0.8666], ["O", 0.5714, 0.6689, 0.2923], ["Si", 0.2708, 0.7994, 0.734], ["Si", 0.0402, 0.3045, 0.5301], ["N", 0.4679, 0.1822, 0.6752], ["N", 0.8915, 0.1926, 0.5602], ["O", 0.5392, 0.6956, 0.7506], ["O", 0.5857, 0.3284, 0.4009], ["O", 0.7815, 0.1373, 0.3084], ["Be", 0.872, 0.0799, 0.2733], ["O", 0.9636, 0.8622, 0.8858], ["Si", 0.1444, 0.4582, 0.3728], ["O", 0.4863, 0.4959, 0.3636], ["O", 0.2608, 0.7026, 0.5819], ["Si", 0.7597, 0.4048, 0.4093], ["Si", 0.0251, 0.7891, 0.2784], ["Be", 0.5136, 0.1822, 0.3772], ["Be", 0.2388, 0.414, 0.6001], ["O", 0.1367, 0.0514, 0.6649], ["Si", 0.739, 0.7502, 0.3091], ["N", 0.1519, 0.288, 0.7033], ["O", 0.6925, 0.5646, 0.7657], ["Be", 0.6733, 0.8095, 0.5695], ["Si", 0.8194, 0.2992, 0.7791], ["Be", 0.6334, 0.1812, 0.8616], ["O", 0.3953, 0.3624, 0.4588], ["O", 0.1093, 0.917, 0.3191], ["Si", 0.838, 0.9679, 0.6969], ["O", 0.3789, 0.0825, 0.343], ["O", 0.3571, 0.2288, 0.852], ["O", 0.9837, 0.053, 0.3925], ["O", 0.2075, 0.9534, 0.8372], ["O", 0.1738, 0.3438, 0.4045], ["Si", 0.2437, 0.9856, 0.5567], ["O", 0.6203, 0.1546, 0.5394], ["O", 0.1478, 0.249, 0.5061], ["Be", 0.3036, 0.5396, 0.5351], ["O", 0.8527, 0.8809, 0.5832], ["O", 0.1531, 0.4518, 0.5608], ["Be", 0.4742, 0.4169, 0.5135], ["Be", 0.5883, 0.6497, 0.3955], ["O", 0.7018, 0.1692, 0.6362], ["O", 0.4451, 0.8872, 0.7483], ["O", 0.4347, 0.4731, 0.8108], ["O", 0.4988, 0.8809, 0.3289], ["Si", 0.4238, 0.5245, 0.3118], ["O", 0.8099, 0.3029, 0.384], ["O", 0.0386, 0.6573, 0.2994], ["N", 0.0924, 0.6706, 0.4957], ["O", 0.0219, 0.3799, 0.4805], ["N", 0.7141, 0.4141, 0.6795], ["Be", 0.4249, 0.22, 0.6158], ["Si", 0.1983, 0.2466, 0.274], ["O", 0.863, 0.6496, 0.6195], ["Si", 0.0529, 0.221, 0.7563], ["N", 0.3803, 0.4559, 0.5529], ["O", 0.6754, 0.9494, 0.5874], ["N", 0.317, 0.4127, 0.271], ["Be", 0.2472, 0.2432, 0.5542], ["Be", 0.7493, 0.4361, 0.5228], ["Be", 0.0073, 0.6214, 0.7835], ["Si", 0.2496, 0.7415, 0.5228], ["Si", 0.8562, 0.3053, 0.3239], ["O", 0.9325, 0.0527, 0.7466], ["O", 0.2508, 0.3916, 0.8841], ["O", 0.9593, 0.7177, 0.8075], ["Be", 0.6481, 0.0225, 0.3437], ["Be", 0.7664, 0.4885, 0.7331], ["Si", 0.8661, 0.5563, 0.3098], ["Si", 0.7585, 0.2251, 0.5753], ["Si", 0.5227, 0.7716, 0.4742], ["O", 0.1019, 0.7209, 0.8899], ["O", 0.9196, 0.0832, 0.6502], ["O", 0.5581, 0.939, 0.477], ["Si", 0.7003, 0.6398, 0.4939], ["N", 0.7727, 0.024, 0.2183], ["Si", 0.3059, 0.8067, 0.6296], ["Be", 0.3133, 0.4104, 0.6921], ["Si", 0.0583, 0.8144, 0.8533], ["O", 0.3547, 0.6812, 0.5011], ["N", 0.6363, 0.7487, 0.508], ["Be", 0.7924, 0.4904, 0.6238], ["Si", 0.301, 0.335, 0.8361], ["O", 0.2073, 0.19, 0.3386], ["O", 0.8412, 0.8262, 0.6833], ["Si", 0.5303, 0.5498, 0.7611], ["Be", 0.6208, 0.9785, 0.6369], ["O", 0.8174, 0.929, 0.3067], ["Si", 0.8324, 0.9432, 0.3734], ["N", 0.7602, 0.7652, 0.3745], ["Be", 0.4114, 0.956, 0.3613], ["O", 0.6761, 0.9369, 0.6955], ["O", 0.311, 0.8201, 0.3898], ["N", 0.8417, 0.6924, 0.2835], ["O", 0.2199, 0.8955, 0.6149], ["N", 0.4958, 0.72, 0.4134], ["Be", 0.1725, 0.9412, 0.6642], ["Si", 0.095, 0.1681, 0.6557], ["Be", 0.36, 0.0879, 0.7188], ["O", 0.3465, 0.499, 0.6436], ["Be", 0.1058, 0.1916, 0.3792], ["Si", 0.7982, 0.7512, 0.6252], ["O", 0.2394, 0.9262, 0.7151], ["O", 0.3034, 0.5842, 0.3441], ["Si", 0.4014, 0.7513, 0.3709], ["O", 0.5603, 0.0755, 0.3886], ["Be", 0.2415, 0.3222, 0.4578], ["O", 0.7987, 0.3939, 0.5765], ["N", 0.6413, 0.4918, 0.5267], ["N", 0.3283, 0.1556, 0.5658], ["Si", 0.4862, 0.5209, 0.6061], ["N", 0.8302, 0.4514, 0.4666], ["O", 0.8748, 0.4704, 0.7667], ["O", 0.3457, 0.9203, 0.5274], ["O", 0.767, 0.2676, 0.8382], ["O", 0.8278, 0.5569, 0.3743], ["Si", 0.3609, 0.0897, 0.8343], ["Be", 0.5088, 0.4219, 0.4153], ["O", 0.4629, 0.9172, 0.6388], ["O", 0.1027, 0.9079, 0.5253], ["Be", 0.5288, 0.0566, 0.7592], ["O", 0.1621, 0.2435, 0.8022], ["Si", 0.2426, 0.0721, 0.315], ["O", 0.8673, 0.7251, 0.4704], ["N", 0.6806, 0.1877, 0.7416], ["O", 0.64, 0.574, 0.4344], ["N", 0.8024, 0.3954, 0.2903], ["Be", 0.5201, 0.011, 0.5216], ["Be", 0.8421, 0.0284, 0.5868], ["Be", 0.8043, 0.6697, 0.4116], ["O", 0.1596, 0.2492, 0.6029], ["O", 0.1672, 0.692, 0.775], ["N", 0.6232, 0.6785, 0.6142], ["O", 0.034, 0.1717, 0.2628], ["O", 0.4592, 0.4317, 0.7165], ["Si", 0.0076, 0.5138, 0.4641], ["Si", 0.6454, 0.2347, 0.683], ["Be", 0.6294, 0.0211, 0.4276], ["O", 0.725, 0.9945, 0.392], ["O", 0.09, 0.5409, 0.4075], ["Be", 0.0145, 0.7697, 0.4979], ["O", 0.4176, 0.1054, 0.7752], ["O", 0.4968, 0.3835, 0.6238], ["O", 0.0823, 0.8474, 0.2219], ["O", 0.2429, 0.7132, 0.6807], ["O", 0.9634, 0.2941, 0.7739], ["Be", 0.5505, 0.8289, 0.7294], ["O", 0.2578, 0.1348, 0.2575], ["H", 0.1433, 0.9481, 0.219], ["H", 0.6693, 0.9577, 0.2259], ["H", 0.8024, 0.9755, 0.1922], ["H", 0.7778, 0.1084, 0.2003], ["H", 0.3219, 0.4711, 0.9024], ["H", 0.1747, 0.7055, 0.8768], ["H", 0.0135, 0.9357, 0.9103], ["H", 0.7672, 0.6341, 0.7883]]}, "definitions": "The barrier for holes is the channel's valence edge less the insulator's, and that for electrons is the insulator's conduction edge less the channel's. By our own rule, the glass's valence edge passes over one filled level for every 20 anions, which in oxides usually puts it 0.2 to 0.7 eV under the highest, and with nitrogen can put it further. Its conduction edge passes over up to as many empty levels that are spread over fewer than ten atoms.", "run_times": ["r²SCAN and HSE06 on the channel in our DFT code, 2 runs (3 to 12 atoms): 8 to 30 s each on 16 vCPUs (AMD EPYC, Intel Xeon).", "melt, quench and vibrations of the glass with PET-MAD, 6 runs (132 atoms): 3,693 to 4,147 s each on 4 vCPUs (AMD EPYC).", "r²SCAN relaxation of the glass in our DFT code, 6 runs (132 atoms): 195 to 330 s each on 16 vCPUs (AMD EPYC, Intel Xeon).", "levels of the glass in our DFT code, once with HSE06 and twice with dielectric-dependent PBE0, 6 runs (132 atoms): 140 to 276 s each on 16 vCPUs (AMD EPYC, Intel Xeon).", "melt and quench of the film with PET-MAD, 16 runs (158 atoms): 1,900 to 3,773 s each on 4 vCPUs (AMD EPYC, Intel Xeon).", "relaxation of the sheet on the film with PET-MAD and D3, 16 runs (194 atoms): 597 to 996 s each on 4 vCPUs (AMD EPYC).", "r²SCAN+rVV10 relaxation of the stack in our DFT code, 16 runs (194 atoms): 61 to 322 s each on 16 vCPUs (AMD EPYC, Intel Xeon)."]}